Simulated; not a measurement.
{"formula": "Hf3Co6Ga2", "space_group": "Im-3m", "property": "Bader charges", "method": {"name": "r²SCAN, with Bader's analysis of the density", "program": "our DFT code", "known_error": "In our tests on over 100 crystals, our DFT code's and VASP's mean charges of an element differed by 0.01 e in the median, and by about 0.3 e at most, in perchlorates, where our DFT code's match a calculation with all the electrons."}, "notes": ["A Bader charge is not an oxidation state: in a salt it's usually smaller, and in an alloy it also counts how the atoms share the space.", "Our own script averages the atoms' charges, and gives any maximum of the density on a bond between two like atoms of a non-metal or metalloid to those atoms.", "Electrons between the atoms, as in an electride, count as an atom's unless the density has a maximum there.", "The values leave out spin–orbit coupling.", "The remaining notes are on the crystal's structure and ground state.", "r²SCAN puts the magnetic metals Cr, Fe and Co too low in energy beside many of their compounds, so one that has been made can seem unstable, most of all where that element is among its competing phases.", "r²SCAN can give a metal moments that are too large, or that the real one lacks, and can choose the wrong order."], "values": {"mean_charges_e": {"Hf": 1.31, "Co": -0.54, "Ga": -0.34}, "mean_basin_volumes_Å3": {"Hf": 15.9, "Co": 12.8, "Ga": 14.9}}, "structure": {"cell": {"a": 8.514}, "sites": [["Hf", "12e", 0.2838, 0, 0], ["Co", "24h", 0, 0.3429, 0.3429], ["Ga", "8c", 0.25, 0.25, 0.25]], "relaxed_in": "r²SCAN", "starting_structure": "a calculated one from the Alexandria database"}, "ground_state": {"method": "r²SCAN", "program": "our DFT code", "energy_above_hull_meV_per_atom": 95, "magnetic_order": "ferromagnetic"}, "run_times": {"this_property": ["Our DFT code, r²SCAN single point with Bader charges (22 atoms, 7×7×7 k-mesh, spin-polarised): 76 s on 16 vCPUs (Intel Xeon)."]}}